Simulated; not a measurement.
{"formula": "RhPdSn4", "space_group": "P4/mmm", "property": "electric field gradients and quadrupole couplings", "method": {"name": "r²SCAN", "program": "our DFT code", "known_error": "In our tests on 74 crystals, 83 quadrupole couplings of various elements lay typically 10% from the measured ones, and within 25% four times in five, though small ones can be far off."}, "notes": ["The gradients are for atoms at rest. Vzz is the tensor's principal value of largest size. A coupling is the size of eQVzz/h, for the isotope's tabulated quadrupole moment Q (Stone, IAEA, INDC(NDS)-0833, 2021).", "Spin–orbit coupling is left out, which can move the gradients at and beside Sn. In our tests it moved some heavy elements' by next to nothing, and Bi's in Bi₂Se₃ by over half.", "The gradient at Pd is what is left of large parts that cancel. In our repeats of gradients over 0.3 × 10²¹ V/m² that passed our other checks, our DFT code's and VASP's sizes differed by over a quarter at 3 of 36 sites of Pd and 12 of 55 of Pt."], "caution": "Some of these results are doubtful; see the notes after them.", "values": {"sites": {"Rh": {"Vzz_1e21_V_per_m2": 0.61, "asymmetry": 0.0}, "Pd": {"Vzz_1e21_V_per_m2": -0.13, "asymmetry": 0.0, "Vzz_axis": "along c", "isotope": "105Pd", "quadrupole_coupling_size_MHz": 2.12, "highest_NQR_line_MHz": 0.637}, "Sn": {"Vzz_1e21_V_per_m2": -5.1, "asymmetry": 0.95}}}, "structure": {"cell": {"a": 4.529, "c": 6.402}, "sites": [["Rh", "1a", 0, 0, 0], ["Pd", "1d", 0.5, 0.5, 0.5], ["Sn", "4i", 0, 0.5, 0.2458]], "relaxed_in": "r²SCAN", "starting_structure": "a calculated one from the Alexandria database"}, "ground_state": {"method": "r²SCAN", "program": "our DFT code", "energy_above_hull_meV_per_atom": 0, "magnetic_order": "none"}, "notes_on_the_results": {"notes": ["By Löwdin's projections, Pd's d orbitals hold 9.32 electrons, and dxy + dx²−y² − (dxz + dyz)/2 − dz² is +0.01, with z along the axis of Vzz. These counts move charge from anions to cations, so they compare only between sites with like neighbours, and to about 0.03 electron. A positive imbalance makes Vzz more positive, but uneven p orbitals, which aren't counted, often outweigh it.", "At Rh and Sn, a coarser mesh of k-points may change the gradient by up to a quarter, or by 0.04 × 10²¹ V/m² where it is small.", "Where the asymmetry is near 1, Vzz's sign and axis say little."]}, "run_times": {"this_property": ["Our DFT code, r²SCAN single point with electric field gradients (6 atoms, 2,916 k-points): 10 s on 16 vCPUs (AMD EPYC).", "Our DFT code, r²SCAN single point with electric field gradients (6 atoms, 1,372 k-points): 16 s on 4 vCPUs (AMD EPYC).", "Our DFT code, r²SCAN single point (6 atoms, 640 k-points): 15 s on 4 vCPUs (AMD EPYC).", "Together these used 4.7 vCPU-minutes."]}}